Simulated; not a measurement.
{"formula": "Ca4CeN4", "space_group": "C2/m", "property": "refractive index and optical absorption", "method": {"name": "r²SCAN by independent particles, moved to HSE06's gap, without excitons, local fields, phonons or spin–orbit coupling", "program": "dft", "known_error": "In our tests on 54 crystals with direct gaps over 1.2 eV, it missed the refractive index measured below the gap by 3% on average, while Abbe numbers were about a quarter too high, and absorption near the edge was often only half the measured."}, "notes": ["r²SCAN misplaces the f levels of Ce, so the transitions from or to them are unreliable.", "The onsets share the error of HSE06's gap. In our three tests on gaps that end in an empty f level, HSE06 without spin–orbit coupling lay 0 to 1.1 eV above the measured optical gap."], "structure": {"cell": {"a": 11.791, "b": 3.59, "c": 8.854, "beta": 121.24}, "sites": [["Ca", "4i", 0.2046, 0, 0.8184], ["Ca", "4i", 0.3752, 0, 0.6203], ["Ce", "2a", 0, 0, 0], ["N", "4i", 0.2117, 0, 0.2953], ["N", "4i", 0.417, 0, 0.1]], "relaxed_in": "r²SCAN", "starting_structure": "a calculated one from the Alexandria database"}, "values": {"refractive_index_at_long_wavelengths": 2.65, "electronic_permittivity": 7.02, "refractive_index_at_589_nm": 2.85, "refractive_index_at_589_nm_by_polarisation": {"perpendicular to the ab plane": 2.7, "along a": 2.94, "along b": 2.95}, "birefringence_at_long_wavelengths": 0.168, "birefringence_at_589_nm": 0.251, "abbe_number": null, "onset_of_direct_absorption_at_1_per_μm_eV": 1.52, "onset_above_band_gap_eV": 0.39, "onset_of_direct_absorption_at_10_per_μm_eV": 1.87, "direct_absorption_at_589_nm_per_μm": 16, "efficiency_of_an_ideal_solar_cell_0.5_μm_thick_by_direct_absorption_percent": 24.0}, "ground_state": {"method": "r²SCAN", "program": "dft", "energy_above_hull_meV_per_atom": 40, "magnetic_order": "none"}, "notes_on_the_results": {"notes": ["Every transition is moved up by 0.47 eV, which makes the least direct gap 1.28 eV, as in HSE06. The band gap in HSE06 is 1.13 eV, and without phonons nothing is absorbed between the two.", "The transition across r²SCAN's least direct gap, at Γ, is weak: its Kane energy 2|p|²/m is 0.24 eV, as a mean over polarisations. No transition at that point up to 3.0 eV higher has a mean Kane energy of 1 eV.", "Some polarisation reaches 1 per μm at 1.30 eV, and at 1.56 eV all of them do, a spread of 0.25 eV. The first polarisation lies along b and the last at 23° from c, 90° apart. In between, the strongest absorption falls back to 1.6 per μm, at 1.53 eV.", "Up to 8 eV, the mean ε₂, smoothed by 0.1 eV, has peaks of 4.2 at 2.0 eV and 7.8 at 3.2 eV.", "Light of 589 nm lies above the direct gap, so the index there is the real part of a complex one, which we haven't tested and which can change fast with the wavelength. The mean index doesn't rise from 656 nm to 486, where it is 3.29 and 3.07, so it has no Abbe number.", "Sunlight (AM1.5G) offers 43.3 mA/cm² above the band gap of 1.13 eV, of which a film 500 nm thick on a mirror, with no reflection at its front, absorbs 31.4 by direct transitions. With only the radiative loss of a perfect absorber with that gap, a film's efficiency would be 24.0%.", "The remaining notes are on the crystal's structure and ground state.", "At its size, the gap in r²SCAN is typically 20 to 40% too narrow, by our tests, and can be under half the real one."]}, "run_times": {"this_property": ["HSE06 single point with band energies (9 atoms, 108 k-points, bands at 5 k-points): 95 s on 16 vCPUs (Intel Xeon).", "r²SCAN single point with independent-particle optics (9 atoms, 200 k-points, 100-point k-mesh for the optics, 101 bands, k·p interpolation between the k-points): 77 s on 4 vCPUs (Intel Xeon).", "r²SCAN single point with independent-particle optics (9 atoms, 200 k-points, 1 k-point for the optics, 45 empty bands): 34 s on 4 vCPUs (Intel Xeon).", "Together these used 33 vCPU-minutes."]}}